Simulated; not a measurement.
{"formula": "Mn2Ni3Al", "space_group": "P-3m1", "property": "magnetic ground state among collinear orders", "method": {"name": "r²SCAN", "program": "dft", "known_error": "On metals of V to Ni other than oxides and halides in our tests, it told rightly whether a magnet has a net moment or is an antiferromagnet in 82 of 96, made strong magnets' net moments 14% too large on average, and gave moments to 13 of 22 that have no magnetic order. Its competing phases and elements may have used any of our builds. Put on one zero, their energies agreed within 0.13 meV per atom in nine of ten, but about one magnetic run in fifty ended in another state."}, "notes": ["The moments are spins alone, and a site's is that within a sphere whose radius is about 0.4 of its atom's shortest bond.", "A label such as Mn1 counts that element's sites, in the structure's order.", "Moments that are too large can reverse the polarisation's sign, as they do in iron.", "In our tests r²SCAN made most magnetic metals' net moments too large, a few by over half. A weak moment can be several times too large, and even a large one may not be real.", "r²SCAN's large moments on Mn made several metals' volumes over 5% too large in our tests."], "caution": "Some of these results are doubtful; see the notes after them.", "values": {"magnetic_order": "ferromagnetic", "kind_of_order_is_decided_in_this_method": true, "net_moment_μB_per_formula_unit": 9.6, "magnetisation_T": 1.54, "site_moments_μB": {"Mn1": 3.75, "Mn2": 3.64, "Mn3": 3.7, "Ni1": 0.72, "Ni2": 0.62, "Ni3": 0.91, "Al": -0.04}, "spin_polarisation_at_fermi_level_percent": -57, "list_of_orders": [{"order": "parallel spins", "energy_meV_per_magnetic_atom": 0}, {"order": "spins opposed in none of the Mn1–Mn3 pairs at 2.91 Å and all of the Mn2–Mn3 pairs at 4.08 Å", "energy_meV_per_magnetic_atom": 30}, {"order": "spins opposed in 1/6 of the Mn1–Mn3 pairs at 2.91 Å and 1/3 of the Mn2–Mn3 pairs at 4.08 Å", "energy_meV_per_magnetic_atom": 48}, {"order": "spins opposed in all of the Mn1–Mn3 pairs at 2.91 Å and none of the Mn2–Mn3 pairs at 4.08 Å", "energy_meV_per_magnetic_atom": 49}]}, "structure": {"cell": {"a": 4.09, "c": 10.042}, "sites": [["Mn", "1a", 0, 0, 0], ["Mn", "1b", 0, 0, 0.5], ["Mn", "2d", "1/3", "2/3", 0.1688], ["Ni", "2c", 0, 0, 0.2514], ["Ni", "2d", "1/3", "2/3", 0.4179], ["Ni", "2d", "1/3", "2/3", 0.9164], ["Al", "2d", "1/3", "2/3", 0.6657]], "relaxed_in": "r²SCAN", "starting_structure": "a calculated one from the Alexandria database"}, "ground_state": {"method": "r²SCAN", "program": "dft", "energy_above_hull_meV_per_atom": 11}, "notes_on_the_results": {"notes": ["By their coarse meshes of k-points, the list's energies can be several meV off.", "The polarisation is averaged over about 0.1 eV, and is negative since it favours the minority spin.", "This is the lowest state found from 13 collinear starts. The list's distances and energies, per Mn or Ni atom, are from rougher runs with fewer k-points, on the structure relaxed from parallel spins. With the two compared states relaxed and with the full k-points, the best other state lies 29 meV per Mn or Ni atom higher. The list leaves out further states, from +51 up."]}}